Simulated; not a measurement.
{"formula": "PbCrSbO6", "space_group": "P-31c", "property": "magnetic ground state among collinear orders", "method": {"name": "r²SCAN+U (U = 1 eV on Cr)", "program": "dft", "known_error": "On oxides and halides with a U in our tests, it told rightly whether a magnet has a net moment or is an antiferromagnet in 158 of 184, missed measured ordered moments by 0.3 μB on average, and gave an order to 10 of 11 that really have none. Its competing phases and elements may have used any of our builds. Put on one zero, their energies agreed within 0.13 meV per atom in nine of ten, but about one magnetic run in fifty ended in another state."}, "notes": ["The moments are spins alone, and a site's is that within a sphere whose radius is about 0.4 of its atom's shortest bond.", "The values with spin–orbit coupling rest on a further run, with no atom moved and the spins started along c. All the others leave it out.", "In our tests on oxides, the gap in r²SCAN with a U missed measured ones by 0.5 eV on average, and was about as often too wide as too narrow."], "caution": "Some of these results are doubtful; see the notes after them.", "structure": {"cell": {"a": 5.164, "c": 9.184}, "sites": [["Pb", "2b", 0, 0, 0], ["Cr", "2c", "1/3", "2/3", 0.25], ["Sb", "2d", "2/3", "1/3", 0.25], ["O", "12i", 0.0011, 0.3558, 0.1339]], "relaxed_in": "r²SCAN+U (U = 1 eV on Cr)", "starting_structure": "a calculated one from the Alexandria database"}, "values": {"magnetic_order": "antiferromagnetic", "kind_of_order_is_decided_in_this_method": true, "net_moment_μB_per_formula_unit": 0.0, "site_moments_μB": {"Cr": [2.38, -2.38]}, "with_spin_orbit": {"sizes_of_spin_moments_μB": {"Cr": 2.38}}, "without_it_on_the_same_k_points": {"sizes_of_spin_moments_μB": {"Cr": 2.37}}, "list_of_orders": [{"order": "the ground state's order (spins opposed in 2/3 of the Cr–Cr pairs at 5.16 Å and 2/3 at 5.47 Å)", "energy_meV_per_magnetic_atom": -11.6}, {"order": "spins opposed in 2/3 of the Cr–Cr pairs at 5.16 Å and half at 5.47 Å", "energy_meV_per_magnetic_atom": -10.9}, {"order": "spins opposed in 2/3 of the Cr–Cr pairs at 5.16 Å and 1/3 at 5.47 Å", "energy_meV_per_magnetic_atom": -10.1}, {"order": "spins opposed in none of the Cr–Cr pairs at 5.16 Å and all at 5.47 Å", "energy_meV_per_magnetic_atom": -7.7}, {"order": "parallel spins", "energy_meV_per_magnetic_atom": 0}]}, "ground_state": {"method": "r²SCAN+U", "program": "dft", "energy_above_hull_meV_per_atom": 79}, "notes_on_the_results": {"notes": ["By their coarse meshes of k-points, the list's energies can be several meV off.", "Spins are opposed in 2/3 of the Cr–Cr pairs at 5.16 Å and in 2/3 at 5.47 Å. The spins form alternating (110) layers, 2.6 Å apart.", "This is the lowest state found from seven collinear starts. The list's distances and energies, per Cr, are from rougher runs with fewer k-points, on the structure relaxed from parallel spins. With the full k-points, and relaxed only where that promised a gain, this state lies 11.7 meV per Cr below parallel spins. Relaxing this order promised next to no gain, so its structure is the one to which the parallel start relaxed. The list leaves out further states, from −4.0 up.", "The electrons with a U may settle in several states, and this is the lowest that a search found in this cell.", "The ground state's band edges weren't searched for again with spin–orbit coupling, so its gap with that may be too wide."]}}